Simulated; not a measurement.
{"formula": "LaInO3", "space_group": "Pnma", "property": "large polarons", "method": {"name": "r²SCAN, by Fröhlich's model and Feynman's solution of it, from the band masses, the Born charges and the vibrations at Γ", "program": "dft", "known_error": "In our tests on six simple semiconductors and halides, the electrons' coupling lay within 20% of the value that follows from measurements in five (listed by Devreese, arXiv:cond-mat/0004497) and was half of it in CuCl (whose measured phonon we took from memory), and holes, edges of d or f bands and compounds of Pb, Bi or Po weren't tested."}, "notes": ["Spin–orbit coupling is left out. Where the edge is made of the p, d or f levels of In, it can change a mass severalfold, and the other values change with the mass.", "Masses are in electron masses, at the polar phonons' energy from each band edge, and α is the Fröhlich coupling. The model leaves out short-range forces, which can trap a carrier whatever its α.", "The remaining notes are on the crystal's structure and ground state.", "The gap in r²SCAN is typically 20 to 30% too narrow, by our tests."], "caution": "The crystal's structure or ground state is in some doubt; see the notes after the results.", "values": {"electron_frohlich_coupling": 1.96, "electron_polaron_binding_meV": 118, "electron_polaron_mass_m_e": 0.69, "hole_frohlich_coupling": 3.31, "hole_polaron_binding_meV": 201, "hole_polaron_mass_m_e": 2.9, "mean_longitudinal_polar_phonon_meV": 59}, "structure": {"cell": {"a": 5.949, "b": 8.252, "c": 5.734}, "sites": [["La", "4c", 0.0533, 0.25, 0.4845], ["In", "4a", 0, 0, 0], ["O", "4c", 0.4552, 0.25, 0.6129], ["O", "8d", 0.1984, 0.5598, 0.6961]], "relaxed_in": "r²SCAN", "starting_structure": "a measured one from the Crystallography Open Database"}, "ground_state": {"method": "r²SCAN", "program": "dft", "energy_above_hull_meV_per_atom": 0, "magnetic_order": "none"}, "notes_on_the_results": {"notes": ["ε∞ is 4.48 and ε₀ is 24.6, and 1/ε∞ − 1/ε₀, as a mean over directions, is 0.182. The longitudinal polar modes that screen most lie between 33 and 75 meV.", "Electrons, at Γ: the conductivity mass is 0.47, and α uses ⟨√m⟩² = 0.48. Summed over the polar modes, α is 1.96, and with a mean phonon of 59 meV the length √(ħ/2mω) is 11.7 Å. The polaron is bound by 118 meV, and its mass is 0.69.", "Holes, at Γ: the conductivity mass is 1.1, and α uses ⟨√m⟩² = 1.3. Summed over the polar modes, α is 3.31, and with a mean phonon of 58 meV the length √(ħ/2mω) is 7.0 Å. The polaron is bound by 201 meV, and its mass is 2.9. With the band's anisotropy, the coupling is taken to add to the polaron's mass as α = 4.07 would in a round band. By direction and band, the masses run from about 0.56 to 4.6 or more, so one mass stands for them only roughly. Another valley, 0.12 eV further from the gap, is left out.", "The remaining notes are on the crystal's structure and ground state.", "Only estimates put some other structures of this formula higher, so one may still be lower. They rest partly on a stored DFT result in the DFT code's r²SCAN, and partly on structures that a learned potential relaxed, and DFT didn't."]}, "run_times": {"this_property": ["r²SCAN DFPT Γ-point phonons, permittivity and Born charges with their ground state (20 atoms, 36 k-points, 144-point k-mesh for the field's response in a reduced basis): 4.4 min on 16 vCPUs (AMD EPYC).", "r²SCAN single point with band energies (20 atoms, 36 k-points, bands at 56 k-points): 7 s on 16 vCPUs (AMD EPYC).", "r²SCAN single point with band energies, 3 runs (20 atoms, 36 k-points, bands at 14 k-points): 12 to 15 s each on 4 vCPUs (AMD EPYC), summing to 41 s.", "Together these used 76 vCPU-minutes."]}}